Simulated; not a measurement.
{"formula": "SnGeSi2", "space_group": "I-42d", "property": "lattice thermal conductivity", "of": {"temperature_K": 600}, "method": {"name": "the phonons' Boltzmann equation with three-phonon, four-phonon and isotope scattering, and wave-like tunnelling between branches, on forces from r²SCAN", "program": "The DFT code, phono3py 4.13 and FourPhonon 1.3, with our own scripts for the force constants", "known_error": "In our test of r²SCAN near 300 K on 44 crystals that are bonded in three dimensions, it lay typically 13% above single crystals' measured values and 50% above polycrystals', and one in ten was off by a factor of 2."}, "notes": ["Sn and Ge are ordered here on sites with like surroundings, over which a real sample may mix them at random. The conductivity is the ordered model's. Scattering by disorder is left out, so the disordered alloy's may be several times lower, above all where it mixes unlike masses.", "The conductivity is a mean over directions, for the perfect lattice as it is at 0 K, whether or not that survives to this temperature.", "The force constants were fitted to the forces in 140 randomly displaced supercells, with Born charges found by perturbation theory with r²SCAN.", "The strongest bonds set the cubic forces' share, which says little of a loosely held atom.", "The carriers' medians are weighted by the heat that each mode carries, and that of the free path needn't be the product of the other two. These medians follow whichever modes still carry the heat, so more scattering can raise them.", "Branches are counted from the lowest at each wavevector.", "The phonons' mesh has 1,210 wavevectors, and a listed mode's share of the heat is that of all its equivalent wavevectors together. The modes nearest Γ also stand for the longer waves that the mesh misses, so their shares, and those of the lowest frequencies, depend on the mesh. The four-phonon rates are sampled at random, so the lifetime and share of a mode that is scattered mostly that way can be far off.", "Tunnelling between branches is in the conductivity, and is left out of the shares of the heat and of the medians.", "The grains' walls are taken to scatter every phonon. The values by axis within one grain include tunnelling.", "Wavevectors q are in the reciprocal axes of the conventional cell.", "The values leave out spin–orbit coupling."], "structure": {"cell": {"a": 5.788, "c": 11.509}, "sites": [["Sn", "4a", 0, 0, 0], ["Ge", "4b", 0, 0, 0.5], ["Si", "8d", 0.2765, 0.25, 0.125]], "relaxed_in": "r²SCAN", "starting_structure": "a calculated one from the Alexandria database"}, "values": {"conductivity_W_per_m_K": 25, "conductivity_by_axis_W_per_m_K": {"a": 26, "b": 26, "c": 23}, "isotopically_pure_conductivity_W_per_m_K": 28, "conductivity_in_100_nm_grains_W_per_m_K": 9.3, "conductivity_by_axis_within_one_100_nm_grain_W_per_m_K": {"a": 9.8, "b": 9.8, "c": 8.5}, "frequency_below_which_heat_is_carried_in_100_nm_grains_cm-1": {"50%": 78, "90%": 137}, "percent_of_heat_by_the_lowest_three_branches_in_100_nm_grains": 54, "lattice_thermal_diffusivity_mm2_per_s": 15, "isochoric_heat_capacity_MJ_per_m3_K": 1.66, "heat_carriers": {"median_free_path_nm": 270, "median_speed_km_per_s": 2.8, "median_lifetime_ps": 97, "percent_of_heat_capacity_that_carries_half_the_heat": 1.2}, "frequency_below_which_heat_is_carried_cm-1": {"50%": 56, "90%": 113}, "percent_of_heat_by_frequency_cm-1": {"0 to 20": 3, "20 to 40": 23, "40 to 60": 29, "60 to 80": 22, "80 to 100": 8, "100 to 120": 7, "120 to 140": 5, "over 140": 3}, "percent_of_heat_by_branch": {"1": 29, "2": 27, "3": 22, "4": 3, "5": 3, "6": 3, "7 to 24": 13}, "modes_that_carry_the_most_heat": [{"branch": 3, "at": "q = (1/11, 0, 0)", "equivalent_wavevectors": 4, "frequency_cm-1": 28, "speed_km_per_s": 5.3, "lifetime_ps": 310, "percent_of_heat": 4.4}, {"branch": 1, "at": "q = (1/11, 0, 1/5)", "equivalent_wavevectors": 8, "frequency_cm-1": 23, "speed_km_per_s": 2.8, "lifetime_ps": 430, "percent_of_heat": 3.1}, {"branch": 3, "at": "q = (1/11, 0, 1/5)", "equivalent_wavevectors": 8, "frequency_cm-1": 44, "speed_km_per_s": 5.4, "lifetime_ps": 120, "percent_of_heat": 3.0}, {"branch": 3, "at": "q = (1/11, 1/11, 1/5)", "equivalent_wavevectors": 8, "frequency_cm-1": 56, "speed_km_per_s": 5.6, "lifetime_ps": 100, "percent_of_heat": 2.5}, {"branch": 1, "at": "q = (2/11, 1/11, 1/5)", "equivalent_wavevectors": 16, "frequency_cm-1": 39, "speed_km_per_s": 3.0, "lifetime_ps": 150, "percent_of_heat": 1.8}, {"branch": 3, "at": "q = (1/11, 1/11, 0)", "equivalent_wavevectors": 4, "frequency_cm-1": 43, "speed_km_per_s": 5.5, "lifetime_ps": 120, "percent_of_heat": 1.5}, {"branch": 2, "at": "q = (1/11, 0, 1/5)", "equivalent_wavevectors": 8, "frequency_cm-1": 29, "speed_km_per_s": 3.6, "lifetime_ps": 120, "percent_of_heat": 1.5}, {"branch": 2, "at": "q = (1/11, 0, 0)", "equivalent_wavevectors": 4, "frequency_cm-1": 20, "speed_km_per_s": 3.6, "lifetime_ps": 230, "percent_of_heat": 1.5}], "heat_capacity_weighted_anharmonic_linewidth_percent_of_frequency": 0.51, "cubic_forces_at_classical_thermal_displacements_percent_of_harmonic": 21, "four_phonon_percent_of_heat_carrying_phonons_scattering": 22, "tunnelling_percent_of_conductivity": 1}, "ground_state": {"method": "r²SCAN", "program": "dft", "energy_above_hull_meV_per_atom": 99, "magnetic_order": "none"}, "notes_on_the_results": {"notes": ["The conductivity would be 31% higher without four-phonon scattering, and unchanged in the relaxation-time approximation.", "Our own correction for the longest sound waves, which phono3py's mesh samples poorly, gives 10% of the conductivity.", "By the fitted force constants, the lowest optical mode at Γ is 84 cm⁻¹, moving the atoms mostly perpendicular to c, with 66% of its kinetic energy on Sn, 17% on Si and 17% on Ge; and the lowest mode of the waves that double the cell, at q = (1/2, 1/2, 0), is 65 cm⁻¹, moving the atoms mostly perpendicular to c, with 56% of its kinetic energy on Sn, 24% on Ge and 20% on Si. A mode can be low because its atoms are heavy, so these shares needn't show which atom is held most loosely.", "A separate calculation of its harmonic spectrum, by frozen waves, found no imaginary mode at its own wavevectors.", "The remaining notes are on the crystal's structure and ground state.", "At its size, the gap in r²SCAN is typically 20 to 40% too narrow, by our tests, and can be under half the real one."]}, "run_times": {"this_property": ["Drawing of randomly displaced supercells: 1 s on 4 vCPUs (Intel Xeon).", "r²SCAN single point, 80 runs: from 6 s (40 atoms, 9 k-points) to 13 s (40 atoms, 12 k-points) on 16 vCPUs (AMD EPYC), summing to 12 min.", "r²SCAN single point, 64 runs: from 12 s (24 atoms, 9 k-points) to 26 s (40 atoms, 6 k-points) on 4 vCPUs (AMD EPYC), summing to 21 min.", "r²SCAN DFPT permittivity and Born charges with their ground state (8 atoms, 147 k-points, 10×10×10 k-mesh for the density and further k-points of its own for the field's response): 80 s on 16 vCPUs (AMD EPYC).", "phono3py and FourPhonon, phonon Boltzmann transport with three-phonon scattering and randomly sampled four-phonon processes, after a fit of force constants to given forces (8 atoms, 1,210 three-phonon q-points): 3.3 min on 16 vCPUs (AMD EPYC).", "Together these used 5.9 vCPU-hours."]}}